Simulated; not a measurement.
{"formula": "CuAlZrS4", "space_group": "Imma", "property": "band gap", "method": {"name": "HSE06, without phonons or spin–orbit coupling, but for the values that name the coupling", "program": "dft", "known_error": "In our tests on nine compounds of Cu with an early transition metal, HSE06 was usually too wide, by 0.3 eV on average, and in two such oxides of Ag it was within 0.25."}, "notes": ["The change that spin–orbit coupling makes to the gap is from HSE06 made self-consistent with it."], "structure": {"cell": {"a": 7.148, "b": 7.246, "c": 10.286}, "sites": [["Cu", "4e", 0, 0.25, 0.633], ["Al", "4c", 0.25, 0.25, 0.25], ["Zr", "4a", 0, 0, 0], ["S", "8h", 0, 0.0229, 0.2498], ["S", "8i", 0.2497, 0.25, 0.4929]], "relaxed_in": "r²SCAN", "starting_structure": "a calculated one from the Alexandria database"}, "values": {"band_gap_eV": 0.87, "gap_type": "direct", "valence_top_at": "Γ", "conduction_bottom_at": "Γ", "least_direct_gap_eV": 0.87, "band_gap_with_spin_orbit_eV": 0.86, "least_direct_gap_with_spin_orbit_eV": 0.86}, "ground_state": {"method": "r²SCAN", "program": "dft", "energy_above_hull_meV_per_atom": 46, "band_gap_eV": 0.21, "magnetic_order": "none"}, "run_times": {"this_property": ["HSE06 single point (14 atoms, 4×4×4 k-mesh): 25 s on 16 vCPUs (AMD EPYC).", "HSE06 single point, 2 runs (14 atoms): 46 s (3×3×3 k-mesh) and 80 s (4×4×4 k-mesh) on 16 vCPUs (AMD EPYC).", "HSE06 single point with band energies, 3 runs (14 atoms): from 20 s (3×3×3 k-mesh, bands at 4 k-points) to 40 s (4×4×4 k-mesh, bands at 4 k-points) on 16 vCPUs (AMD EPYC), summing to 81 s.", "r²SCAN+SOC single point with band energies (14 atoms, 48 k-points, with a search for the band edges over many further k-points): 21 s on 16 vCPUs (AMD EPYC).", "HSE06+SOC single point (14 atoms, 3×3×3 k-mesh): 74 s on 16 vCPUs (AMD EPYC).", "HSE06+SOC single point with band energies (14 atoms, 3×3×3 k-mesh, bands at 4 k-points): 3.0 min on 16 vCPUs (AMD EPYC).", "Together these used 2.2 vCPU-hours."]}}